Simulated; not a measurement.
{"formula": "Na3CrV2Se6", "space_group": "C2/m", "property": "band gap", "method": {"name": "HSE06, without phonons or spin–orbit coupling", "program": "dft", "known_error": "In our tests on 44 magnetic insulators of 3d metals, HSE06 missed the measured gap, mostly an edge of absorption, by 0.7 eV on average, and was usually too wide."}, "notes": ["HSE06 can open a false gap in a magnetic chalcogenide, pnictide or intermetallic compound of V, Cr, Fe, Co or Ni that is really a metal, or make a real gap far too wide: in one of our tests three times the measured one.", "Coordinates of k are in the reciprocal axes of the conventional cell.", "The remaining notes are on the crystal's structure and ground state.", "r²SCAN can choose the wrong magnetic order, or give one to a crystal that really has none."], "caution": "The crystal's structure or ground state is in some doubt; see the notes after the results.", "structure": {"cell": {"a": 6.539, "b": 11.224, "c": 7.171, "beta": 107.68}, "sites": [["Na", "2a", 0, 0, 0], ["Na", "4g", 0, 0.3306, 0], ["Cr", "2d", 0, 0.5, 0.5], ["V", "4h", 0, 0.1624, 0.5], ["Se", "4i", 0.2412, 0, 0.7088], ["Se", "8j", 0.2317, 0.334, 0.7052]], "relaxed_in": "r²SCAN", "starting_structure": "a calculated one from the Alexandria database"}, "values": {"band_gap_eV": 1.12, "gap_type": "direct", "valence_top_at": "Γ", "conduction_bottom_at": "Γ", "least_direct_gap_eV": 1.12}, "ground_state": {"method": "r²SCAN", "program": "dft", "energy_above_hull_meV_per_atom": 3, "band_gap_eV": 0.07, "magnetic_order": "ferromagnetic", "kind_of_order_is_decided_in_this_method": false}, "notes_on_the_results": {"notes": ["Both edges belong to the majority spin.", "The conduction bands are as low at the zone-boundary point k = (0, 0, 0.5), to within 0.01 eV.", "The remaining notes are on the crystal's structure and ground state.", "The magnetic order is undecided, since the lowest states are too close to rank with confidence.", "Calculated moments can open a gap as narrow as this crystal's in one that is really a metal, as r²SCAN's do in TaSe₂, though a real gap may also be wider."]}, "run_times": {"this_property": ["HSE06 single point with band energies (12 atoms, 30 k-points, bands at 8 k-points, spin-polarised): 86 s on 16 vCPUs (Intel Xeon)."]}}